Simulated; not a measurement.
{"series": "Al(N(CH3)2)(dmap)* (dmap is 1-dimethylamino-2-propoxide, C5H12NO), on the clean faces of conductors", "what_changes": "the face", "about": "These values are gathered from the members' own records, and the series may have further members that aren't given here. A pair of members is compared in the methods that have both. The methods disagree on it if two put it in opposite orders, each by more than any stated margin, and it's otherwise too close to tell if one is within that margin. Signs are counted likewise. A percentage is null where the mean size is within the margin. Agreement between methods doesn't show that they're right.", "quantities": [{"quantity": "the energy of Al(solid) + 7 CH4(g) + H2O(g) + 2 NH3(g) → Al(N(CH3)2)(dmap)* + 9 H2(g), in eV", "methods_and_checks": ["Plane-wave PAW DFT. rev-vdW-DF2 made the structures and vibrations, from starts that learned potentials proposed, and r²SCAN+rVV10, optB88-vdW and RPBE are single points on those structures. optB88-vdW is close kin to rev-vdW-DF2, so their agreement shows little, and RPBE has no dispersion, so it binds large fragments too weakly. A star marks what is adsorbed. Each fragment is alone in its cell on a clean face, where a film that grows is crowded and rough. Energies are electronic, with no zero-point energy unless they say so. Against 9 binding energies of H, O and small molecules on Ru, Rh and Ir, derived from measurements, the mean absolute error was 0.33 eV (29% of the mean size) in rev-vdW-DF2, 0.49 (43%) in r²SCAN+rVV10, 0.33 (29%) in optB88-vdW and 0.29 (25%) in RPBE. In rev-vdW-DF2, all of them were too strong. RPBE's error is mostly that of NH₃ and two alkanes, which it binds too weakly or not at all. In rev-vdW-DF2, 7 differences between them of over 0.2 eV (0.61 on average) were 25% off, and 100% had the right sign. So rev-vdW-DF2 missed our pass mark (0.2 eV and 25%, with differences under 50% off and 85% right in sign). Trends between faces are barely tested. No measured case had a halogen, a precursor or a large ligand, or was on Mo or a compound. In all 26 whole reactions that were checked against tabulated enthalpies (of metal halides, carbonyls and RuO₄), all four methods put the way from the gaseous precursor to the film too far uphill, by a mean 1.6 to 1.9 eV a molecule (47% to 57% of the mean size). Their spread doesn't show this error, and how it's shared among the steps is unknown."], "members": [{"member": "NiAl(100)", "rev-vdW-DF2": 2.1, "r²SCAN+rVV10": 2.66, "optB88-vdW": 1.72, "RPBE": 5.71}, {"member": "NiAl(110)", "rev-vdW-DF2": 2.47, "r²SCAN+rVV10": 2.98, "optB88-vdW": 2.07, "RPBE": 6.02}, {"member": "Ni₂Al₃(10-11)", "rev-vdW-DF2": 2.45, "r²SCAN+rVV10": 3.1, "optB88-vdW": 2.05, "RPBE": 5.88}, {"member": "η₂-CuAl(001)", "rev-vdW-DF2": 2.38, "r²SCAN+rVV10": 2.97, "optB88-vdW": 1.92, "RPBE": 5.98}, {"member": "θ-CuAl₂(001)", "rev-vdW-DF2": 2.94, "r²SCAN+rVV10": 3.59, "optB88-vdW": 2.56, "RPBE": 6.4}, {"member": "θ-CuAl₂(101)", "rev-vdW-DF2": 2.8, "r²SCAN+rVV10": 3.26, "optB88-vdW": 2.44, "RPBE": 6.26}], "agreement": {"margin": 0.05, "all methods but RPBE": {"on_each_member's_sign": {"agree": 6, "disagree": 0}, "on_each_pair's_order": {"agree": 13, "disagree": 0, "too_close_to_tell": 2}}, "all methods": {"on_each_member's_sign": {"agree": 6, "disagree": 0}, "on_each_pair's_order": {"agree": 12, "disagree": 2, "too_close_to_tell": 1}}, "r²SCAN+rVV10 against rev-vdW-DF2": {"on_each_member's_sign": {"agree": 6, "disagree": 0}, "on_each_pair's_order": {"agree": 13, "disagree": 0, "too_close_to_tell": 2}, "mean_difference": 0.57, "mean_absolute_difference_as_percent_of_the_mean_size": 22.6, "mean_absolute_difference_in_changes_between_members_as_percent_of_their_mean_size": 25.5}, "optB88-vdW against rev-vdW-DF2": {"on_each_member's_sign": {"agree": 6, "disagree": 0}, "on_each_pair's_order": {"agree": 14, "disagree": 0, "too_close_to_tell": 1}, "mean_difference": -0.397, "mean_absolute_difference_as_percent_of_the_mean_size": 15.7, "mean_absolute_difference_in_changes_between_members_as_percent_of_their_mean_size": 10.6}, "RPBE against rev-vdW-DF2": {"on_each_member's_sign": {"agree": 6, "disagree": 0}, "on_each_pair's_order": {"agree": 12, "disagree": 1, "too_close_to_tell": 2}, "mean_difference": 3.52, "mean_absolute_difference_as_percent_of_the_mean_size": 139.4, "mean_absolute_difference_in_changes_between_members_as_percent_of_their_mean_size": 25.7}}}]}